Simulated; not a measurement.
{"formula": "Nb2Pd3Se8", "space_group": "Pbam", "property": "point defect", "of": {"defect": "N on Se's site", "site": ["Se", "4g", 0.0316, 0.8427, 0]}, "method": {"name": "r²SCAN supercell at one k-point, searched from several starting structures in PBEsol, corrected for its size, and set against HSE06's band edges", "program": "VASP 6.6.1, with our DFT code for the band edges and the permittivity, and pydefect 0.10.1 for the correction", "known_error": "Twenty-four acceptors' levels were 0.26 eV from measured ones on average, and mostly too deep; formation energies were 0.5 eV off for Schottky and Frenkel pairs, nearly all in halides, and a like calculation of neutral oxygen vacancies was 0.8 eV off."}, "notes": ["N₂ is taken as no richer than at 1000 K and 1 bar, and all else is at 0 K.", "Only the nearest neighbours are listed, so longer bonds may be left out."], "structure": {"cell": {"a": 11.029, "b": 15.384, "c": 3.592}, "sites": [["Pd", "2a", 0, 0, 0], ["Pd", "4g", 0.1398, 0.2776, 0], ["Nb", "4h", 0.2, 0.8776, 0.5], ["Se", "4g", 0.0316, 0.8427, 0], ["Se", "4g", 0.2227, 0.0011, 0], ["Se", "4h", 0.0672, 0.3756, 0.5], ["Se", "4h", 0.2341, 0.7131, 0.5]], "relaxed_in": "r²SCAN", "starting_structure": "a calculated one from the Materials Project"}, "values": {"host_band_gap_eV": 1.01, "stable_charges": [1, -1], "transition_levels": [{"charges": "+1/-1", "above_valence_band_eV": 0.36, "below_conduction_band_eV": 0.65}], "formation_energy_with_fermi_level_at_valence_band_top_eV": {"+1": 2.45, "-1": 3.16}, "formation_energy_with_fermi_level_in_mid_gap_eV": 2.66, "growth_for_these_energies": {"favours_the_defect": "most", "chemical_potentials_from_elements_at_0_K_eV": {"N": -1.03, "Se": -0.72}, "in_equilibrium_with": ["N₂ gas at 1000 K and 1 bar", "solid NbN from the Materials Project", "solid NbPd₈ from OQMD"]}}, "ground_state": {"method": "r²SCAN", "program": "our DFT code", "energy_above_hull_meV_per_atom": 0, "magnetic_order": "none"}, "notes_on_the_results": {"notes": ["Charges from +1 to −1 were calculated, in a supercell of 78 atoms whose images lie 10.8 Å apart. There, at one mean-value k-point, away from Γ, VASP relaxed twelve defect structures with PBEsol, and then, with r²SCAN, the best at each charge that the defect held. A relaxation stops, often at its first step in the second functional, once it is predicted to gain under 4 meV more in the first or 8 meV in the second, and that gain is counted. One that runs out of steps may have up to 50 meV left. The size correction (after Kumagai and Oba) uses a static permittivity of 12.9 to 19.2 by axis. Of three sites it is on the one that is lowest at a charge of −1, by 0.20 and 0.22 eV in PBEsol. Its other charges were started only there, and on another site its levels may differ. Of the four sites that Se has, only three were calculated.", "Aligned by the mean electrostatic potential, HSE06's valence-band top lies 0.25 eV below r²SCAN's, and its conduction-band bottom 0.05 eV above r²SCAN's, whose gap is 0.70 eV with the supercell's settings. Unless it is said below, a deep level stays put while those edges move, so its depth changes by that edge's shift.", "The level (+1/−1) takes more than one electron at once (negative U), and there the charge 0 lies 0.30 eV higher by a hydrogen-like estimate.", "At a charge of −1, it has 2 Nb at 2.00 Å and 1 Pd at 2.12 Å, where Se had 2 Pd at 2.44 to 2.65 Å and 2 Nb at 2.64 Å (of which 1 Pd is now 3.38 Å away), and lies 0.7 Å off the site. At a charge of +1, it has 1 Se at 2.05 Å, 2 Nb at 2.06 Å and 1 Pd at 2.16 Å, where Se had 2 Pd at 2.44 to 2.65 Å and 2 Nb at 2.64 Å (of which 1 Pd is now 4.05 Å away), and lies 1.3 Å off the site.", "The remaining notes are on the crystal's structure and ground state.", "At its size, the gap in r²SCAN is typically 20 to 40% too narrow, by our tests, and can be under half the real one."]}, "run_times": {"this_property": ["Our DFT code, r²SCAN single point (26 atoms, 20 k-points): 37 s on 4 vCPUs (Intel Xeon).", "Our DFT code, HSE06 single point with band energies (26 atoms, 24 k-points, bands at 4 k-points): 7.4 min on 32 vCPUs (Intel Xeon).", "Our DFT code, HSE06 single point (26 atoms, 24 k-points): 7.0 min on 32 vCPUs (Intel Xeon).", "Our DFT code, r²SCAN single point with band energies (26 atoms, 32 k-points, bands at 4 k-points): 84 s on 4 vCPUs (Intel Xeon).", "Our DFT code, r²SCAN DFPT Γ-point phonons, permittivity and Born charges with their ground state (26 atoms, 72 k-points, further k-points of its own for the field's response): 11 min on 16 vCPUs (Intel Xeon).", "pydefect, finite-size charge corrections, 11 runs: 2 to 3 s each on 4 vCPUs, summing to 23 s.", "Its runs, timed or not, include those on the perfect crystal, and any on an element, but not those behind its hull of competing phases."]}}